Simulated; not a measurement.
{"formula": "La3LuBeS7", "space_group": "P6_3", "property": "orbital make-up of the electronic states", "method": {"name": "r²SCAN, with Löwdin's projections of the states", "program": "our DFT code", "known_error": "In our tests on 61 crystals, our DFT code and VASP agreed within 0.05 eV on a centre and 1 point on a share nine times in ten, but another choice of orbitals often changes a share by 10 to 60% of itself, and typically moves a centre by 0.1 eV, or by 0.3 for an early metal's d and 0.7 for a metal's p."}, "notes": ["Our DFT code projects the states on free atoms' orbitals, made orthogonal by Löwdin's method, and our own script averages over energy, so counts and shares are approximate.", "A shell's centre is the mean energy of the middle 80% of its filled states, over all its element's atoms, and its marks are the means around their 10% and 90% points. Its count includes its share of the bonds, so a formally empty shell has one too.", "The shares of the highest filled and the lowest empty state are means over any states that are degenerate with them. Those within 0.3 eV can differ, since a flatter band nearby can outweigh that state.", "The rest of the states lies in shells that aren't named, such as most elements' outer s, or in no orbital, as between the atoms. Most metals' empty p shells aren't projected on, so their neighbours' counts and shares take in part of that weight.", "The d shells of La and Lu are wide enough to take in part of the neighbours' states, so their weight in the filled states can be too high.", "The f shell of La is empty in the free atom, so its count is mixed in from other states, and its weight in the filled states depends much on the projection.", "r²SCAN puts the empty f levels of La too low, so their share of the lowest empty states can be too high.", "r²SCAN puts Lu's filled 4f levels too high, so their centre is too shallow.", "These states are calculated without spin–orbit coupling, which would split Lu 4f.", "The remaining notes are on the crystal's structure and ground state.", "The gap in r²SCAN is typically 20 to 30% too narrow, by our tests."], "values": {"filled_shells": {"La 5d": {"electrons_per_atom": 1.7, "centre_eV": null, "lower_mark_eV": null, "upper_mark_eV": -0.9}, "La 4f": {"electrons_per_atom": 0.2, "centre_eV": -1.3, "lower_mark_eV": -4.3, "upper_mark_eV": -0.4}, "Lu 5d": {"electrons_per_atom": 2.1, "centre_eV": null, "lower_mark_eV": null, "upper_mark_eV": -1.5}, "Lu 4f": {"electrons_per_atom": 14.0, "centre_eV": -3.94, "lower_mark_eV": -4.0, "upper_mark_eV": -3.8}, "S 3p": {"electrons_per_atom": 4.7, "centre_eV": -1.91, "lower_mark_eV": -3.6, "upper_mark_eV": -0.6}}, "shares_within_0.3_eV_of_the_valence_band_top_percent": {"S 3p": 88, "La 5d": 4, "La 4f": 4, "Lu 5d": 1, "the rest": 3}, "shares_within_0.3_eV_of_the_conduction_band_bottom_percent": {"Lu 5d": 69, "S 3p": 12, "La 5d": 10, "La 4f": 3, "the rest": 5}, "shares_of_the_highest_filled_state_percent": {"S 3p": 92, "La 4f": 4, "La 5d": 1, "Lu 4f": 1, "the rest": 2}, "shares_of_the_lowest_empty_state_percent": {"Lu 5d": 71, "La 5d": 11, "S 3p": 10, "La 4f": 2, "the rest": 6}}, "structure": {"cell": {"a": 10.272, "c": 6.22}, "sites": [["La", "6c", 0.1397, 0.3968, 0], ["Lu", "2a", 0, 0, 0.2971], ["Be", "2b", "1/3", "2/3", 0.4118], ["S", "2b", "1/3", "2/3", 0.7585], ["S", "6c", 0.085, 0.2364, 0.5492], ["S", "6c", 0.1151, 0.5944, 0.2806]], "relaxed_in": "r²SCAN", "starting_structure": "a calculated one from the Materials Project"}, "ground_state": {"method": "r²SCAN", "program": "our DFT code", "energy_above_hull_meV_per_atom": 95, "magnetic_order": "none"}, "notes_on_the_results": {"notes": ["Part of La 5d lies far down, among the s bands, which pull its lower mark down to −11.2 eV, and can pull its centre too, which comes out at −3.06 eV, so neither is given as a value.", "Part of Lu 5d lies far down, among the s bands, which pull its lower mark down to −12.0 eV, and can pull its centre too, which comes out at −4.37 eV, so neither is given as a value.", "Energies are from the valence-band top, and states are counted down to −12 eV, or −17 for La 5d, Lu 5d and S 3p. A shell may have gaps between its marks, so its centre is a mean and needn't be a level. Weight in a distant band can pull a mark far out, and the centre too."]}, "run_times": {"this_property": ["Our DFT code, r²SCAN single point with density of states (24 atoms, 36 k-points, 441-point k-mesh for the density of states): 70 s on 16 vCPUs (AMD EPYC)."]}}